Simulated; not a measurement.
{"property": "how strain changes a hop's barrier", "host": "fcc Cu", "formula": "Cu", "defect": "Ta on a site of Cu paired with a vacancy of Cu", "symbol": "Ta_Cu–v_Cu", "method": "Plane-wave PAW DFT, in a supercell of 108 sites with 4×4×4 k-points, Methfessel–Paxton smearing of 0.2 eV and the defect's own symmetry, at 0 K and without vibrations, dispersion or spin–orbit coupling. The starts are the lowest form and the highest saddle of the lowest path for long-range travel that a search with elastic bands had found in r²SCAN, without strain and with an older build. That path keeps the vacancy within 3.6 Å of the guest. PBEsol relaxed the atoms to 0.005 eV/Å without strain, and to 0.01 at each strain of the series. The saddle, to twice those forces, came from a minimum-mode search on 2×2×2 k-points that tested its curvature and order once but not its ends, and was mostly followed by relaxations across that mode and our own Newton steps along it. r²SCAN and RPBE each moved the atoms again, without strain. Each method has its own lattice and elastic constants, and its cutoff's middle is 390 eV in PBEsol, 450 eV in r²SCAN and 390 eV in RPBE. Each relaxed cell was searched for lower electronic states of that symmetry. A strained one starts from the unstrained structure and magnetic order, so another form may come lower under strain. Dipoles come from the stress less the perfect supercell's, averaged over the defect's own symmetry.", "known_error": "This kind missed its check against measurements. The main methods missed five measured migration volumes, all small and four of them in metals, by 93% of their mean size on average, and one in its sign. PBEsol came within 15% on average of ten activation volumes of diffusion in Cu, Ag, Au and Al, but those are mostly the vacancy's formation. Five interstitials' anisotropies at rest in bcc metals came within 4% on average, though four were measured only as one range. No compound or saddle's anisotropy was checked. The k-mesh suits the barrier and the migration volume, in which its error mostly cancels, but is coarse for each state's own relaxation volume and dipole. ", "definitions": "Strain and stress are positive in tension. The conventional cell's a lies along x and its b in the plane of x and y, and tensors are listed as xx, yy, zz, yz, xz and xy. The elastic dipole is minus the formation energy's slope in the strain, with the atoms' chemical potentials fixed. The relaxation volume is that energy's slope in the pressure, where 1 Å³ is 6.24 meV/GPa. It's the crystal's change of volume at a fixed number of sites. An atom's listed neighbours are only its nearest, and may leave out bonds that are over about a tenth longer. So these volumes and the series leave out the new site that a vacancy's atom may take elsewhere, which its formation volume and enthalpy would include. The barrier is the saddle's energy over the lowest form's, which needn't lie beside it, and leaves out the defect's formation. The migration dipole is the saddle's less the mean over the lowest form's orientations, and a positive migration volume means that pressure raises the barrier. Under biaxial strain the crystal is a film on the named plane with a free face, and under uniaxial stress a bar along the named direction with free sides, both by linear elasticity. Slopes are for the printed orientation under each equivalent plane or direction. The series takes at each sign the one that lowers the energy most, as if the defect could turn, and does so for the form and the saddle separately, so it gives the easiest copy of this hop, which needn't be enough for long-range travel. The barrier's slopes hold only while a strain splits the lowest form's orientations by less than kT.", "notes": ["Another saddle on the path lay within 0.15 eV of this one, and could become the highest under strain.", "Another form lay within 0.15 eV of the lowest, and could fall below it under strain."], "host_crystal": {"space_group": "Fm-3m", "a_b_c_Å": {"PBEsol": [3.563, 3.563, 3.563], "r²SCAN": [3.576, 3.576, 3.576], "RPBE": [3.673, 3.673, 3.673]}, "volume_per_atom_Å3": {"PBEsol": 11.31, "r²SCAN": 11.43, "RPBE": 12.39}, "bulk_modulus_GPa": {"PBEsol": 168, "r²SCAN": 163, "RPBE": 124}, "elastic_constants_in_PBEsol_GPa": {"C11": 210, "C12": 148, "C44": 93}}, "lowest_form": {"structure_in_PBEsol": {"point_group_within_0.04_Å": "mm2", "in_words": "One Ta has 11 Cu at 2.54 to 2.66 Å, and lies 0.16 Å from a site of Cu, which in the perfect crystal has 12 neighbours at a mean 2.52 Å. A site of Cu, which in the perfect crystal has 12 neighbours at a mean 2.52 Å, is empty, with 1 Ta at 2.36 Å and 11 Cu at 2.45 to 2.57 Å from its middle.", "nearest_atoms_Å": ["Ta -0.83 -0.83 0.00", "Cu -0.91 2.55 0.00", "Cu 2.55 -0.91 0.00", "Cu 2.58 2.58 0.00", "Cu 0.84 2.60 1.78", "Cu 2.60 0.84 1.78", "Cu 0.84 2.60 -1.78", "Cu 2.60 0.84 -1.78", "Cu 0.88 -0.94 1.86", "Cu -0.94 0.88 1.86", "Cu 0.88 -0.94 -1.86", "Cu -0.94 0.88 -1.86", "Cu -2.75 0.88 0.00", "Cu 0.88 -2.75 0.00", "Cu -2.74 -0.93 1.80", "Cu -0.93 -2.74 1.80", "Cu -2.74 -0.93 -1.80", "Cu -0.93 -2.74 -1.80", "Cu -2.71 -2.71 0.00"]}, "Bader_charges_and_volumes_in_PBEsol": "Ta +1.11 e and 14.5 Å³", "elastic_dipole_eV": {"PBEsol": [1.6, 1.6, 4.4, 0.0, 0.0, -1.5], "r²SCAN": [1.7, 1.7, 4.5, 0.0, 0.0, -1.5], "RPBE": [0.9, 0.9, 3.2, 0.0, 0.0, -1.2]}, "relaxation_volume_Å3": {"PBEsol": 2.4, "r²SCAN": 2.6, "RPBE": 2.2}}, "saddle": {"structure_in_PBEsol": {"point_group_within_0.04_Å": "mmm", "in_words": "One Ta lies between the sites, with 4 Cu at 2.44 Å. A site of Cu, which in the perfect crystal has 12 neighbours at a mean 2.52 Å, is empty, with 7 Cu at 2.44 to 2.46 Å and 4 Cu at 2.74 Å from its middle. A second has the same distances.", "nearest_atoms_Å": ["Ta 0.00 0.00 0.00", "Cu 0.96 -0.96 2.03", "Cu -0.96 0.96 2.03", "Cu 0.96 -0.96 -2.03", "Cu 2.62 2.62 0.00", "Cu -2.62 -2.62 0.00", "Cu -0.96 0.96 -2.03", "Cu -2.60 0.87 0.00", "Cu -0.87 2.60 0.00", "Cu 2.60 -0.87 0.00", "Cu 0.87 -2.60 0.00", "Cu -2.61 -0.86 1.76", "Cu 0.86 2.61 1.76", "Cu 2.61 0.86 1.76", "Cu -0.86 -2.61 1.76", "Cu -2.61 -0.86 -1.76", "Cu 0.86 2.61 -1.76", "Cu 2.61 0.86 -1.76", "Cu -0.86 -2.61 -1.76"]}, "Bader_charges_and_volumes_in_PBEsol": "Ta +1.13 e and 15.7 Å³", "elastic_dipole_eV": {"PBEsol": [-0.5, -0.5, 7.3, 0.0, 0.0, -3.4], "r²SCAN": [-0.4, -0.4, 7.2, 0.0, 0.0, -3.3], "RPBE": [-1.1, -1.1, 6.0, 0.0, 0.0, -2.8]}, "relaxation_volume_Å3": {"PBEsol": 2.0, "r²SCAN": 2.2, "RPBE": 1.6}}, "hop": {"largest_moves_between_its_ends": "Ta by (1.5, 1.5, 0.0) Å", "barrier_eV": {"PBEsol": 0.75, "r²SCAN": 0.75, "RPBE": 0.73}, "migration_dipole_eV": {"PBEsol": [-3.0, -3.0, 4.8, 0.0, 0.0, -3.4], "r²SCAN": [-3.0, -3.0, 4.6, 0.0, 0.0, -3.3], "RPBE": [-2.8, -2.8, 4.3, 0.0, 0.0, -2.8]}, "migration_volume_Å3": {"PBEsol": -0.4, "r²SCAN": -0.4, "RPBE": -0.5}, "slopes_of_the_barrier": {"meV_per_%_of_biaxial_strain": {"(1 1 1), (1 1 -1)": {"PBEsol": -34, "r²SCAN": -32, "RPBE": -27}, "(1 -1 -1), (1 -1 1)": {"PBEsol": 44, "r²SCAN": 44, "RPBE": 37}}, "meV_per_%_of_strain_under_uniaxial_stress": {"[1 0 0], [0 1 0]": {"PBEsol": 37, "r²SCAN": 37, "RPBE": 34}, "[0 0 1]": {"PBEsol": -73, "r²SCAN": -71, "RPBE": -66}}}, "classical_rates_with_an_assumed_prefactor_of_1e13_per_s": {"at_400_°C": {"log10_of_hops_per_s": {"PBEsol": 7.4, "r²SCAN": 7.4, "RPBE": 7.6}, "factor_at_1_GPa_of_pressure": {"PBEsol": 1.0, "r²SCAN": 1.0, "RPBE": 1.1}, "range_of_the_methods_in_decades": 0.2}}}, "agreement_of_the_methods": "Each of the defect's volumes and slopes has 3 methods. Of the 7 that aren't close to zero, they agree on every sign, and their range is a median 17% of the largest size.", "series_in_PBEsol": {"hydrostatic_pressure": {"volume_change_%": [-1.5, 0.0, 1.5], "pressure_GPa": [2.62, 0.0, -2.42], "lowest_form": {"mean_distance_from_Ta_to_its_11_nearest_Cu_Å": [2.575, 2.587, 2.598], "mean_distance_from_an_empty_site_of_Cu_to_its_neighbours_Å": [2.488, 2.503, 2.517]}, "saddle": {"mean_distance_from_Ta_to_its_4_nearest_Cu_Å": [2.426, 2.438, 2.45], "mean_distance_from_an_empty_site_of_Cu_to_its_neighbours_less_any_that_has_left_its_site_Å": [2.546, 2.559, 2.572]}, "barrier_eV": [0.74, 0.746, 0.752]}, "biaxial_strain_on_(1 1 1)_unless_another_is_named": {"strain_%": [-2.0, -1.0, 0.0, 1.0, 2.0], "stress_GPa": [-7.39, -3.45, 0.0, 3.0, 5.59], "volume_change_per_unit_strain": 1.28, "lowest_form": {"plane": ["(1 -1 -1)", "(1 -1 -1)", null, "(1 1 1)", "(1 1 1)"], "mean_distance_from_Ta_to_its_11_nearest_Cu_Å": [2.573, 2.58, 2.587, 2.598, 2.609], "mean_distance_from_an_empty_site_of_Cu_to_its_neighbours_Å": [2.478, 2.49, 2.503, 2.516, 2.529]}, "saddle": {"plane": ["(1 -1 -1)", "(1 -1 -1)", null, "(1 1 1)", "(1 1 1)"], "mean_distance_from_Ta_to_its_4_nearest_Cu_Å": [2.427, 2.432, 2.438, 2.451, 2.466], "mean_distance_from_an_empty_site_of_Cu_to_its_neighbours_less_any_that_has_left_its_site_Å": [2.54, 2.549, 2.559, 2.572, 2.585]}, "barrier_eV": [0.681, 0.717, 0.746, 0.722, 0.688]}, "uniaxial_stress_along_[1 0 0]_unless_another_is_named": {"strain_%": [-1.0, 0.0, 1.0], "stress_GPa": [-0.84, 0.0, 0.92], "volume_change_per_unit_strain": 0.17, "lowest_form": {"direction": ["[1 0 0]", null, "[0 0 1]"], "mean_distance_from_Ta_to_its_11_nearest_Cu_Å": [2.587, 2.587, 2.591], "mean_distance_from_an_empty_site_of_Cu_to_its_neighbours_Å": [2.5, 2.503, 2.503]}, "saddle": {"direction": ["[1 0 0]", null, "[0 0 1]"], "mean_distance_from_Ta_to_its_4_nearest_Cu_Å": [2.439, 2.438, 2.443], "mean_distance_from_an_empty_site_of_Cu_to_its_neighbours_less_any_that_has_left_its_site_Å": [2.557, 2.559, 2.561]}, "barrier_eV": [0.721, 0.746, 0.699]}}, "run_times": ["PBEsol relaxation and search for lower states of the perfect supercell, in the DFT code (108 atoms): 77 s on 16 vCPUs (AMD EPYC).", "PBEsol relaxation and search for lower states, in the DFT code (107 atoms): 838 s on 16 vCPUs (AMD EPYC).", "PBEsol relaxations and searches for lower states under strain of the perfect supercell, in the DFT code, 5 runs (108 atoms): 120 to 403 s each on 16 vCPUs (AMD EPYC).", "PBEsol relaxations and searches for lower states under strain, in the DFT code, 2 runs (107 atoms): 1,945 to 2,086 s each on 16 vCPUs (AMD EPYC).", "PBEsol relaxations and searches for lower states under strain, in the DFT code, in which at least one calculation stopped for want of memory (107 atoms): 5,100 s on 16 vCPUs (AMD EPYC).", "PBEsol relaxations and searches for lower states under strain, in the DFT code (107 atoms): 6,967 s on 32 vCPUs (Intel Xeon).", "PBEsol saddle search, in the DFT code (107 atoms): 637 s on 16 vCPUs (AMD EPYC).", "PBEsol saddle search and search for lower states, in the DFT code (107 atoms): 723 s on 16 vCPUs (AMD EPYC).", "PBEsol saddle searches and searches for lower states under strain, in the DFT code, 3 runs (107 atoms): 1,406 to 2,991 s each on 16 vCPUs (AMD EPYC).", "r²SCAN relaxation and search for lower states of the perfect supercell, in the DFT code (108 atoms): 148 s on 16 vCPUs (AMD EPYC).", "r²SCAN relaxation and search for lower states, in the DFT code (107 atoms): 1,097 s on 16 vCPUs (Intel Xeon).", "r²SCAN saddle search and search for lower states, in the DFT code (107 atoms): 593 s on 16 vCPUs (AMD EPYC).", "RPBE relaxation and search for lower states of the perfect supercell, in the DFT code (108 atoms): 75 s on 16 vCPUs (AMD EPYC).", "RPBE relaxation and search for lower states, in the DFT code (107 atoms): 652 s on 16 vCPUs (Intel Xeon).", "RPBE saddle search and search for lower states, in the DFT code (107 atoms): 1,093 s on 16 vCPUs (Intel Xeon)."]}